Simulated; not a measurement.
{"formula": "BaCoO2Cl", "space_group": "Cmcm", "property": "electric field gradients and quadrupole couplings", "method": {"name": "r²SCAN+U (U = 2.3 eV on Co)", "program": "dft", "known_error": "In our tests on 74 crystals, none a known magnet or with a U, 83 quadrupole couplings lay typically 10% from the measured ones, but small ones can be far off, and in four salts with nearly degenerate d orbitals Fe's Mössbauer splittings were mostly 1.6 to 3 times too large."}, "notes": ["The gradients are for atoms at rest. Vzz is the tensor's principal value of largest size. A coupling is the size of eQVzz/h, for the isotope's tabulated quadrupole moment Q (Stone, IAEA, INDC(NDS)-0833, 2021).", "The gradients are those of the magnetic state, whose order, uneven filling of the orbitals or slight distortion can give a site a gradient or an asymmetry that the structure's symmetry forbids. Where it makes a site's atoms differ, the largest is given. An NQR line leaves out the hyperfine field of that order, which would split it.", "The remaining notes are on the crystal's structure and ground state.", "In our tests on oxides, the gap in r²SCAN with a U missed measured ones by 0.5 eV on average, and was about as often too wide as too narrow.", "r²SCAN+U can choose the wrong magnetic order, or give one to a crystal that really has none."], "caution": "Some of these results are doubtful; see the notes after them.", "structure": {"cell": {"a": 5.758, "b": 13.329, "c": 5.39}, "sites": [["Ba", "4c", 0, 0.1279, 0.25], ["Co", "4c", 0, 0.4914, 0.25], ["O", "8e", 0.286, 0, 0], ["Cl", "4c", 0, 0.7452, 0.25]], "relaxed_in": "r²SCAN+U (U = 2.3 eV on Co)", "starting_structure": "a calculated one from the Alexandria database"}, "values": {"sites": {"Ba": {"Vzz_1e21_V_per_m2": -1.05, "asymmetry": 0.92, "isotope": "137Ba", "quadrupole_coupling_size_MHz": 5.96, "highest_NQR_line_MHz": 3.38}, "Co": {"Vzz_1e21_V_per_m2": 14.9, "asymmetry": 0.14, "isotope": "59Co", "quadrupole_coupling_size_MHz": 152, "highest_NQR_line_MHz": 32.4}, "O": {"Vzz_1e21_V_per_m2": -2.61, "asymmetry": 0.91, "isotope": "17O", "quadrupole_coupling_size_MHz": 1.62, "highest_NQR_line_MHz": 0.433}, "Cl": {"Vzz_1e21_V_per_m2": 0.27, "asymmetry": 0.83, "Vzz_axis": "along a", "isotope": "35Cl", "quadrupole_coupling_size_MHz": 0.536, "highest_NQR_line_MHz": 0.297}}}, "ground_state": {"method": "r²SCAN+U", "program": "dft", "energy_above_hull_meV_per_atom": 18, "magnetic_order": "antiferromagnetic"}, "notes_on_the_results": {"notes": ["By Löwdin's projections, Cl's p orbital along the axis of Vzz holds 1.84 electrons, and the two across it 1.85 each on average. These counts move charge from anions to cations, so they compare only between sites with like neighbours, and to about 0.03 electron. In our tests an imbalance of under 0.2 electron followed the gradient poorly.", "Where the asymmetry is near 1, Vzz's sign and axis say little.", "The remaining notes are on the crystal's structure and ground state.", "The electrons with a U may settle in several states, and this is the lowest that a search found in this cell."]}, "run_times": {"this_property": ["r²SCAN+U single point with electric field gradients (10 atoms, 200 k-points, spin-polarised): 86 s on 4 vCPUs (Intel Xeon).", "r²SCAN+U single point (10 atoms, 200 k-points, spin-polarised): 97 s on 4 vCPUs (Intel Xeon).", "Together these used 12 vCPU-minutes."]}}